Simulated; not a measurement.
{"formula": "Rb2CeInBr6", "space_group": "P2_1/c", "property": "relaxed structure and formation energy", "method": {"name": "r²SCAN+U (U = 1 eV on Ce)", "program": "dft", "known_error": "On oxides and halides of Ce and uranium in our tests, it missed measured formation enthalpies by 0.04 eV per atom on average."}, "notes": ["A learned potential took the relaxation's first steps, and DFT finished it. No distortion of lower symmetry was looked for, except any that an order of spins or orbitals brings, so the crystal may be unstable against one.", "The hull is built from a list of measured and predicted phases of these elements, in the same method. Most of those were relaxed by a learned potential and then loosely by DFT, which in a few left the potential's cell as it was.", "The energies of the metals with a U, and of O₂, F₂ and Cl₂, each have a shift that is fitted to measured formation enthalpies.", "A label such as Br1 counts that element's sites, in the structure's order.", "Our list of phases has no other structure of this formula, so none was compared.", "The electrons with a U may settle in several states, and this is the lowest that a search found in this cell. The moment on Ce is the spin alone, without the orbital moment, which opposes the spin and is usually larger.", "In our tests on UO₂, CeO₂ and CeF₃, the gap in r²SCAN+U was about 1 to 3 eV too narrow (against the measured gaps in Chen and Kaltsoyannis, J. Phys. Chem. C 126, 11426, 2022; Lukens et al., Chemical Science, 2023; and Itoh et al., Journal of Luminescence, 2009).", "r²SCAN+U can choose the wrong magnetic order, or give one to a crystal that really has none."], "caution": "Some of these results are doubtful; see the notes after them.", "values": {"formation_energy_eV_per_atom": -1.863, "energy_above_hull_meV_per_atom": 31, "band_gap_eV": 2.11, "gap_is_direct": true, "least_direct_gap_eV": 2.11, "density_g_per_cm3": 3.8, "volume_Å3_per_atom": 39.59, "magnetic_order": "ferromagnetic", "kind_of_order_is_decided_in_this_method": false, "net_moment_μB_per_formula_unit": 1.0, "dimensions_of_bonding": 3, "is_polar": false, "nearest_neighbours_Å": {"Ce–Br": 2.91, "In–Br": 3.23, "Rb–Br": 3.44}, "neighbours": {"Rb": "8 Br at 3.44 to 4.25 Å [1 more Br at 4.84 Å]", "Ce": "6 Br (2 at 2.91, 2 at 2.92 and 2 at 2.93 Å) [CeBr₆ octahedron]", "In": "6 Br (2 at 3.23, 2 at 3.26 and 2 at 3.29 Å) [InBr₆ octahedron, angles 84 to 96°]", "Br1": "1 Ce at 2.91 Å, 1 In at 3.23 Å and 2 Rb at 3.44 and 3.45 Å", "Br2": "1 Ce at 2.93 Å, 1 In at 3.29 Å and 3 Rb (1 at 3.51, 1 at 3.64 and 1 at 4.25 Å)", "Br3": "1 Ce at 2.92 Å, 1 In at 3.26 Å and 3 Rb (1 at 3.47, 1 at 3.69 and 1 at 3.92 Å)"}, "lowest_mixture_of_other_formulas": [{"formula": "Rb2CeBr5", "space_group": "Pnma", "share_of_atoms": 0.8, "formation_energy_eV_per_atom": -2.176, "structure_is_from": "the Materials Project"}, {"formula": "InBr", "space_group": "Cmcm", "share_of_atoms": 0.2, "formation_energy_eV_per_atom": -0.765, "structure_is_from": "the Materials Project"}], "energy_above_that_mixture_meV_per_atom": 31}, "structure": {"cell": {"a": 7.949, "b": 8.668, "c": 13.684, "beta": 122.89}, "sites": [["Rb", "4e", 0.2905, 0.0856, 0.7545], ["Ce", "2a", 0, 0, 0], ["In", "2d", 0.5, 0, 0.5], ["Br", "4e", 0.1118, 0.0461, 0.2391], ["Br", "4e", 0.2347, 0.7142, 0.0663], ["Br", "4e", 0.3534, 0.1767, 0.0529]], "relaxed_in": "r²SCAN+U (U = 1 eV on Ce)", "before_relaxation": {"source": "a calculated one from the Alexandria database", "space_group": "P2_1/c", "cell": {"a": 8.125, "b": 8.659, "c": 14.098, "beta": 124}, "sites": [["Rb", "4e", 0.2827, 0.0769, 0.7533], ["Ce", "2a", 0, 0, 0], ["In", "2d", 0.5, 0, 0.5], ["Br", "4e", 0.1154, 0.0439, 0.2354], ["Br", "4e", 0.2402, 0.7175, 0.0655], ["Br", "4e", 0.3461, 0.1826, 0.055]]}}, "notes_on_the_results": {"notes": ["Through its 6 Br, Ce shares corners with 6 In. Through its 6 Br, In shares corners with 6 Ce. That count leaves out Rb.", "The formation energy is relative to bcc Rb, Ce's fitted energy, tetragonal In and solid Br₂.", "The magnetic order is undecided, since the lowest states are too close to rank with confidence. The spins lie 7.9 Å or more apart and hardly couple, so they would be paramagnetic at all but the lowest temperatures.", "Occupations of the f shells' natural orbitals, out of 1 for each spin, with U = 1 eV on Ce: Ce, majority 1.00, 0.04, 0.03 × 2, 0.01 × 3 and minority 0.02 × 3, 0.01 × 3, 0.00.", "The band gap is direct, at the zone-boundary point k = (0.5, 0.5, −0.5). Both edges of the gap belong to the majority spin. The valence bands are as high at Γ, to within 0.01 eV. Here k is in the reciprocal axes of the conventional cell."]}, "run_times": {"relaxation_and_ground_state": ["The learned potential PET-MAD, first guess at the structure, which DFT may not use (20 atoms): 10 s on 4 vCPUs (AMD EPYC).", "r²SCAN+U single point, 6 runs (20 atoms): from 50 s (8 k-points, spin-polarised, light settings) to 4.3 min (12 k-points, spin-polarised) on 4 vCPUs (Intel Xeon), summing to 11 min.", "r²SCAN+U single point, 8 runs (spin-polarised, light settings): from 22 s (20 atoms, 12 k-points) to 50 s (40 atoms, 9 k-points) on 16 vCPUs (Intel Xeon), summing to 4.8 min.", "r²SCAN+U search for the lowest filling of the orbitals, 2 runs (20 atoms, 4 k-points, spin-polarised, light settings): 50 to 80 s each on 4 vCPUs (Intel Xeon).", "r²SCAN+U relaxation, 3 runs (20 atoms, spin-polarised): from 4.2 min to 5.7 min (both of those: 60 k-points, 2 steps) on 16 vCPUs (Intel Xeon), summing to 14 min.", "r²SCAN+U single point with band energies, 2 runs (20 atoms, 60 k-points, spin-polarised): 2.1 min (bands at 28 k-points) and 2.4 min (bands at 57 k-points) on 16 vCPUs (Intel Xeon).", "Together these used 7.1 vCPU-hours."]}}